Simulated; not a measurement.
{"formula": "Li3AgSe2", "space_group": "Ibam", "property": "band gap", "method": {"name": "HSE06, without phonons or spin–orbit coupling, but for the values that name the coupling", "program": "dft", "known_error": "In our tests on 80 compounds of Cu or Ag, HSE06 missed the measured gap by 0.35 eV on average, and was usually too narrow."}, "notes": ["Coordinates of k are in the reciprocal axes of the conventional cell."], "values": {"band_gap_eV": 3.15, "gap_type": "direct", "valence_top_at": "zone-boundary point k = (0, 1, 0)", "conduction_bottom_at": "zone-boundary point k = (0, 1, 0)", "least_direct_gap_eV": 3.15, "band_gap_with_spin_orbit_eV": 3.14}, "structure": {"cell": {"a": 6.165, "b": 12.195, "c": 6.303}, "sites": [["Li", "4a", 0, 0, 0.25], ["Li", "8g", 0, 0.2679, 0.25], ["Ag", "4d", 0.5, 0, 0], ["Se", "8j", 0.2107, 0.1397, 0]], "relaxed_in": "r²SCAN", "starting_structure": "a calculated one, made by putting other elements into a structure from the Materials Project or the Crystallography Open Database and relaxing it with the learned potential PET-OMat"}, "ground_state": {"method": "r²SCAN", "program": "dft", "energy_above_hull_meV_per_atom": 18, "band_gap_eV": 2.7, "magnetic_order": "none"}, "notes_on_the_results": {"notes": ["The gap with spin–orbit coupling is HSE06's, less the 0.01 eV that the coupling takes from the gap in r²SCAN on this structure."]}, "run_times": {"this_property": ["HSE06 single point with band energies (12 atoms, 48 k-points, bands at 2 k-points): 11 s on 16 vCPUs (Intel Xeon).", "r²SCAN+SOC single point with band energies (12 atoms, 36 k-points, with a search for the band edges over many further k-points): 16 s on 16 vCPUs (Intel Xeon).", "Together these used 7.2 vCPU-minutes.", "Of these, the runs added for a study of the band edges with spin–orbit coupling (methods run: r²SCAN+SOC) used 4.3 vCPU-minutes.", "A calculation may also rest on runs that weren't added for it."]}}